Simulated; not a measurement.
{"formula": "La4Ti9Si4O30", "space_group": "C2/m", "property": "electric field gradients and quadrupole couplings", "method": {"name": "r²SCAN+U (U = 1.4 eV on Ti)", "program": "dft", "known_error": "In our tests on 74 crystals, none a known magnet or with a U, 83 quadrupole couplings lay typically 10% from the measured ones, but small ones can be far off, and in four salts with nearly degenerate d orbitals Fe's Mössbauer splittings were mostly 1.6 to 3 times too large."}, "notes": ["The gradients are for atoms at rest. Vzz is the tensor's principal value of largest size. A coupling is the size of eQVzz/h, for the isotope's tabulated quadrupole moment Q (Stone, IAEA, INDC(NDS)-0833, 2021). A site's number counts its element's sites in the structure's order.", "The gradients are those of the magnetic state, whose order, uneven filling of the orbitals or slight distortion can give a site a gradient or an asymmetry that the structure's symmetry forbids. Where it makes a site's atoms differ, the largest is given. An NQR line leaves out the hyperfine field of that order, which would split it.", "The remaining notes are on the crystal's structure and ground state.", "r²SCAN+U can choose the wrong magnetic order, or give one to a crystal that really has none.", "A U can give moments to a compound with one d electron that really has none, as it does the metal SrVO₃, and VO₂, whose ions really pair."], "caution": "Some of these results are doubtful; see the notes after them.", "values": {"sites": {"La1": {"Vzz_1e21_V_per_m2": -9.2, "asymmetry": 0.82, "Vzz_axis": "towards a neighbouring O", "isotope": "139La", "quadrupole_coupling_size_MHz": 45.8, "highest_NQR_line_MHz": 9.1}, "La2": {"Vzz_1e21_V_per_m2": -11.1, "asymmetry": 0.81, "Vzz_axis": "towards a neighbouring O", "isotope": "139La", "quadrupole_coupling_size_MHz": 55.2, "highest_NQR_line_MHz": 11.0}, "Ti1": {"Vzz_1e21_V_per_m2": 1.61, "asymmetry": 0.17, "isotope": "49Ti", "quadrupole_coupling_size_MHz": 9.63, "highest_NQR_line_MHz": 2.06}, "Ti2": {"Vzz_1e21_V_per_m2": 3.02, "asymmetry": 0.18, "isotope": "49Ti", "quadrupole_coupling_size_MHz": 18.1, "highest_NQR_line_MHz": 3.86}, "Ti3": {"Vzz_1e21_V_per_m2": 3.37, "asymmetry": 0.29, "isotope": "49Ti", "quadrupole_coupling_size_MHz": 20.1, "highest_NQR_line_MHz": 4.28}, "Ti4": {"Vzz_1e21_V_per_m2": 4.62, "asymmetry": 0.18, "isotope": "49Ti", "quadrupole_coupling_size_MHz": 27.6, "highest_NQR_line_MHz": 5.89}, "Si1": {"Vzz_1e21_V_per_m2": 2.0, "asymmetry": 0.14}, "Si2": {"Vzz_1e21_V_per_m2": 2.64, "asymmetry": 1.0}, "O1": {"Vzz_1e21_V_per_m2": -2.27, "asymmetry": 0.75, "isotope": "17O", "quadrupole_coupling_size_MHz": 1.41, "highest_NQR_line_MHz": 0.387}, "O2": {"Vzz_1e21_V_per_m2": 3.95, "asymmetry": 0.24, "isotope": "17O", "quadrupole_coupling_size_MHz": 2.45, "highest_NQR_line_MHz": 0.725}, "O3": {"Vzz_1e21_V_per_m2": -2.4, "asymmetry": 0.71, "isotope": "17O", "quadrupole_coupling_size_MHz": 1.49, "highest_NQR_line_MHz": 0.412}, "O4": {"Vzz_1e21_V_per_m2": 8.65, "asymmetry": 0.03, "isotope": "17O", "quadrupole_coupling_size_MHz": 5.35, "highest_NQR_line_MHz": 1.61}, "O5": {"Vzz_1e21_V_per_m2": 1.98, "asymmetry": 0.17, "isotope": "17O", "quadrupole_coupling_size_MHz": 1.22, "highest_NQR_line_MHz": 0.365}, "O6": {"Vzz_1e21_V_per_m2": 4.38, "asymmetry": 0.74, "isotope": "17O", "quadrupole_coupling_size_MHz": 2.71, "highest_NQR_line_MHz": 0.748}, "O7": {"Vzz_1e21_V_per_m2": 1.93, "asymmetry": 0.24, "isotope": "17O", "quadrupole_coupling_size_MHz": 1.19, "highest_NQR_line_MHz": 0.354}, "O8": {"Vzz_1e21_V_per_m2": 4.34, "asymmetry": 0.26, "isotope": "17O", "quadrupole_coupling_size_MHz": 2.68, "highest_NQR_line_MHz": 0.795}, "O9": {"Vzz_1e21_V_per_m2": -2.68, "asymmetry": 0.41, "isotope": "17O", "quadrupole_coupling_size_MHz": 1.66, "highest_NQR_line_MHz": 0.483}, "O10": {"Vzz_1e21_V_per_m2": -2.67, "asymmetry": 0.61, "isotope": "17O", "quadrupole_coupling_size_MHz": 1.65, "highest_NQR_line_MHz": 0.467}, "O11": {"Vzz_1e21_V_per_m2": 4.41, "asymmetry": 0.22, "isotope": "17O", "quadrupole_coupling_size_MHz": 2.73, "highest_NQR_line_MHz": 0.811}}}, "structure": {"cell": {"a": 13.598, "b": 5.757, "c": 14.246, "beta": 95.38}, "sites": [["La", "4i", 0.2003, 0, 0.1853], ["La", "4i", 0.4833, 0, 0.1895], ["Ti", "2a", 0, 0, 0], ["Ti", "4i", 0.0967, 0, 0.3831], ["Ti", "4i", 0.3686, 0, 0.6181], ["Ti", "8j", 0.1361, 0.2652, 0.6101], ["Si", "4i", 0.1513, 0, 0.821], ["Si", "4i", 0.3511, 0, 0.9645], ["O", "4i", 0.039, 0, 0.6185], ["O", "4i", 0.0549, 0, 0.878], ["O", "4i", 0.2338, 0, 0.616], ["O", "4i", 0.2506, 0, 0.8929], ["O", "4i", 0.2599, 0, 0.3674], ["O", "4i", 0.333, 0, 0.0734], ["O", "4i", 0.4625, 0, 0.3648], ["O", "8j", 0.0901, 0.2689, 0.0677], ["O", "8j", 0.1047, 0.2512, 0.2849], ["O", "8j", 0.1213, 0.2533, 0.4744], ["O", "8j", 0.1533, 0.2378, 0.7599]], "relaxed_in": "r²SCAN+U (U = 1.4 eV on Ti)", "starting_structure": "a calculated one from the Materials Project"}, "ground_state": {"method": "r²SCAN+U", "program": "dft", "energy_above_hull_meV_per_atom": 0, "magnetic_order": "ferromagnetic", "kind_of_order_is_decided_in_this_method": false}, "notes_on_the_results": {"notes": ["At Ti1, Ti2, Ti3, Ti4, Si1, Si2, O1, O2, O3, O4, O5, O6, O7, O8, O9, O10 and O11, a coarser mesh of k-points may change the gradient by up to a quarter, or by 0.04 × 10²¹ V/m² where it is small.", "Where the asymmetry is near 1, Vzz's sign and axis say little.", "The remaining notes are on the crystal's structure and ground state.", "The magnetic order is undecided, since the lowest states are too close to rank with confidence.", "The electrons with a U may settle in several states, and this is the lowest that a search found in this cell.", "The ground state's Fermi level lies about 1.3 eV above a gap of about 1.8 eV, with 4 electrons between them for every 47 atoms.", "The crystal comes out as a metal with its U, which suits insulators: a U favours moments, and an order of charges or orbitals that would open a gap can be missed."]}, "run_times": {"this_property": ["r²SCAN+U single point with electric field gradients, 2 runs (47 atoms, spin-polarised): 2.5 min (96 k-points) and 5.1 min (200 k-points) on 16 vCPUs (AMD EPYC)."]}}